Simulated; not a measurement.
{"series": "A free film of a compound in the phase tetragonal (P4₂/nmc) with (110) faces, 2 layers of cations thick, at its crystal's own lattice, bare", "what_changes": "the compound", "about": "These values are gathered from the members' own records, and the series may have further members that aren't given here. A pair of members is compared in the methods that have both. The methods disagree on it if two put it in opposite orders, each by more than any stated margin, and it's otherwise too close to tell if one is within that margin. Signs are counted likewise. A percentage is null where the mean size is within the margin. Agreement between methods doesn't show that they're right.", "quantities": [{"quantity": "the mean surface energy of its two faces, in J/m²", "methods_and_checks": ["Single points, in VASP unless another code is named, on r²SCAN+rVV10 structures that the learned potential PET-MAD searched, at 0 K with static nuclei. One-shot HSE06 is HSE06's energy and levels on r²SCAN+rVV10's orbitals, without self-consistency. r²SCAN+rVV10's bare surface energies, as means over Wulff shapes, against 17 measured on oxides, nearly all by calorimetry on powders: 28% off on average (our mark is 25%), and 7 are too large in size; the changes between them are 79% off (mark 50%), and 37 of 49 go the right way. This missed our marks. The measurements disagree too: monoclinic ZrO2 has 3.45 J/m² by its heat of solution (Radha et al., 2009), and 1.93 by that of adsorbing water (Drazin and Castro, 2015). r²SCAN+rVV10's shifts of the outer atoms, against 18 from diffraction on TiO2, Al2O3, MgO and ZnO: 64% off on average (our mark is 40%), and 12 are too large in size; 16 of 18 have the right sign. This missed our marks. A search with twice the effort, from another seed, found a lower form, by over 0.02 J/m², in 0 of 40 bare films that keep their phase. The largest gain was 0.00 J/m², or 0% of their mean surface energy. The records give the forms so found, but a film with no such start may have missed as much."], "members": [{"member": "HfO2", "note": "It keeps its phase only while its symmetry is held.", "r²SCAN+rVV10": 3.187, "r²SCAN": 2.939, "PBEsol": 2.765, "LDA": 3.045, "one-shot HSE06": 2.813, "HSE06": 2.803}, {"member": "ZrO2", "note": "It keeps its phase only while its symmetry is held.", "r²SCAN+rVV10": 2.923, "r²SCAN": 2.694, "PBEsol": 2.551, "LDA": 2.834, "one-shot HSE06": 2.618, "HSE06": 2.615}], "agreement": {"margin": 0.02, "all methods": {"on_each_member's_sign": {"agree": 2, "disagree": 0}, "on_each_pair's_order": {"agree": 1, "disagree": 0}}, "r²SCAN against r²SCAN+rVV10": {"on_each_member's_sign": {"agree": 2, "disagree": 0}, "on_each_pair's_order": {"agree": 1, "disagree": 0}, "mean_difference": -0.238, "mean_absolute_difference_as_percent_of_the_mean_size": 7.8, "mean_absolute_difference_in_changes_between_members_as_percent_of_their_mean_size": 7.2}, "PBEsol against r²SCAN+rVV10": {"on_each_member's_sign": {"agree": 2, "disagree": 0}, "on_each_pair's_order": {"agree": 1, "disagree": 0}, "mean_difference": -0.397, "mean_absolute_difference_as_percent_of_the_mean_size": 13.0, "mean_absolute_difference_in_changes_between_members_as_percent_of_their_mean_size": 18.9}, "LDA against r²SCAN+rVV10": {"on_each_member's_sign": {"agree": 2, "disagree": 0}, "on_each_pair's_order": {"agree": 1, "disagree": 0}, "mean_difference": -0.115, "mean_absolute_difference_as_percent_of_the_mean_size": 3.8, "mean_absolute_difference_in_changes_between_members_as_percent_of_their_mean_size": 20.1}, "one-shot HSE06 against r²SCAN+rVV10": {"on_each_member's_sign": {"agree": 2, "disagree": 0}, "on_each_pair's_order": {"agree": 1, "disagree": 0}, "mean_difference": -0.339, "mean_absolute_difference_as_percent_of_the_mean_size": 11.1, "mean_absolute_difference_in_changes_between_members_as_percent_of_their_mean_size": 26.1}, "HSE06 against r²SCAN+rVV10": {"on_each_member's_sign": {"agree": 2, "disagree": 0}, "on_each_pair's_order": {"agree": 1, "disagree": 0}, "mean_difference": -0.346, "mean_absolute_difference_as_percent_of_the_mean_size": 11.3, "mean_absolute_difference_in_changes_between_members_as_percent_of_their_mean_size": 28.8}}}, {"quantity": "the film's energy over the compound's usual crystal, in meV per cation", "methods_and_checks": ["Single points, in VASP unless another code is named, on r²SCAN+rVV10 structures that the learned potential PET-MAD searched, at 0 K with static nuclei. One-shot HSE06 is HSE06's energy and levels on r²SCAN+rVV10's orbitals, without self-consistency. r²SCAN+rVV10's bare surface energies, as means over Wulff shapes, against 17 measured on oxides, nearly all by calorimetry on powders: 28% off on average (our mark is 25%), and 7 are too large in size; the changes between them are 79% off (mark 50%), and 37 of 49 go the right way. This missed our marks. The measurements disagree too: monoclinic ZrO2 has 3.45 J/m² by its heat of solution (Radha et al., 2009), and 1.93 by that of adsorbing water (Drazin and Castro, 2015). r²SCAN+rVV10's shifts of the outer atoms, against 18 from diffraction on TiO2, Al2O3, MgO and ZnO: 64% off on average (our mark is 40%), and 12 are too large in size; 16 of 18 have the right sign. This missed our marks. A search with twice the effort, from another seed, found a lower form, by over 0.02 J/m², in 0 of 40 bare films that keep their phase. The largest gain was 0.00 J/m², or 0% of their mean surface energy. The records give the forms so found, but a film with no such start may have missed as much."], "members": [{"member": "HfO2", "note": "It keeps its phase only while its symmetry is held.", "r²SCAN+rVV10": 2714.2, "r²SCAN": 2532.1, "PBEsol": 2378.4, "LDA": 2585.3, "one-shot HSE06": 2438.0, "HSE06": 2429.2}, {"member": "ZrO2", "note": "It keeps its phase only while its symmetry is held.", "r²SCAN+rVV10": 2473.9, "r²SCAN": 2303.8, "PBEsol": 2184.5, "LDA": 2394.4, "one-shot HSE06": 2258.1, "HSE06": 2254.0}], "agreement": {"margin": 3.0, "all methods": {"on_each_member's_sign": {"agree": 2, "disagree": 0}, "on_each_pair's_order": {"agree": 1, "disagree": 0}}, "r²SCAN against r²SCAN+rVV10": {"on_each_member's_sign": {"agree": 2, "disagree": 0}, "on_each_pair's_order": {"agree": 1, "disagree": 0}, "mean_difference": -176.0, "mean_absolute_difference_as_percent_of_the_mean_size": 6.8, "mean_absolute_difference_in_changes_between_members_as_percent_of_their_mean_size": 5.0}, "PBEsol against r²SCAN+rVV10": {"on_each_member's_sign": {"agree": 2, "disagree": 0}, "on_each_pair's_order": {"agree": 1, "disagree": 0}, "mean_difference": -313.0, "mean_absolute_difference_as_percent_of_the_mean_size": 12.1, "mean_absolute_difference_in_changes_between_members_as_percent_of_their_mean_size": 19.3}, "LDA against r²SCAN+rVV10": {"on_each_member's_sign": {"agree": 2, "disagree": 0}, "on_each_pair's_order": {"agree": 1, "disagree": 0}, "mean_difference": -104.0, "mean_absolute_difference_as_percent_of_the_mean_size": 4.0, "mean_absolute_difference_in_changes_between_members_as_percent_of_their_mean_size": 20.6}, "one-shot HSE06 against r²SCAN+rVV10": {"on_each_member's_sign": {"agree": 2, "disagree": 0}, "on_each_pair's_order": {"agree": 1, "disagree": 0}, "mean_difference": -246.0, "mean_absolute_difference_as_percent_of_the_mean_size": 9.5, "mean_absolute_difference_in_changes_between_members_as_percent_of_their_mean_size": 25.1}, "HSE06 against r²SCAN+rVV10": {"on_each_member's_sign": {"agree": 2, "disagree": 0}, "on_each_pair's_order": {"agree": 1, "disagree": 0}, "mean_difference": -252.0, "mean_absolute_difference_as_percent_of_the_mean_size": 9.7, "mean_absolute_difference_in_changes_between_members_as_percent_of_their_mean_size": 27.1}}}, {"quantity": "the film's gap, in eV", "methods_and_checks": ["Single points, in VASP unless another code is named, on r²SCAN+rVV10 structures that the learned potential PET-MAD searched, at 0 K with static nuclei. One-shot HSE06 is HSE06's energy and levels on r²SCAN+rVV10's orbitals, without self-consistency. The crystals' ionisation energies in HSE06, one-shot or self-consistent, against 9 from photoemission on oxides and GaN: 7% off on average (our mark is 10%), and 3 are too large in size; the changes between them are 71% off (mark 50%), and 24 of 27 go the right way. This missed our marks. A search with twice the effort, from another seed, found a lower form, by over 0.02 J/m², in 0 of 40 bare films that keep their phase. The largest gain was 0.00 J/m², or 0% of their mean surface energy. The records give the forms so found, but a film with no such start may have missed as much. One-shot gaps are wider than self-consistent ones by 10% in TiO2, 32% in CeO2, and within 5% of them in our other compounds that had both."], "members": [{"member": "HfO2", "note": "It keeps its phase only while its symmetry is held.", "r²SCAN+rVV10": 2.28, "one-shot HSE06": 3.27, "HSE06": 3.17}, {"member": "ZrO2", "note": "It keeps its phase only while its symmetry is held.", "r²SCAN+rVV10": 2.52, "one-shot HSE06": 3.54, "HSE06": 3.47}], "agreement": {"margin": 0.05, "all methods": {"on_each_member's_sign": {"agree": 2, "disagree": 0}, "on_each_pair's_order": {"agree": 1, "disagree": 0}}, "one-shot HSE06 against r²SCAN+rVV10": {"on_each_member's_sign": {"agree": 2, "disagree": 0}, "on_each_pair's_order": {"agree": 1, "disagree": 0}, "mean_difference": 1.01, "mean_absolute_difference_as_percent_of_the_mean_size": 41.9, "mean_absolute_difference_in_changes_between_members_as_percent_of_their_mean_size": 12.5}, "HSE06 against r²SCAN+rVV10": {"on_each_member's_sign": {"agree": 2, "disagree": 0}, "on_each_pair's_order": {"agree": 1, "disagree": 0}, "mean_difference": 0.92, "mean_absolute_difference_as_percent_of_the_mean_size": 38.3, "mean_absolute_difference_in_changes_between_members_as_percent_of_their_mean_size": 25.0}}}, {"quantity": "the crystal's ionisation energy through the film's faces, as their mean, in eV", "methods_and_checks": ["Single points, in VASP unless another code is named, on r²SCAN+rVV10 structures that the learned potential PET-MAD searched, at 0 K with static nuclei. One-shot HSE06 is HSE06's energy and levels on r²SCAN+rVV10's orbitals, without self-consistency. The crystals' ionisation energies in HSE06, one-shot or self-consistent, against 9 from photoemission on oxides and GaN: 7% off on average (our mark is 10%), and 3 are too large in size; the changes between them are 71% off (mark 50%), and 24 of 27 go the right way. This missed our marks. A search with twice the effort, from another seed, found a lower form, by over 0.02 J/m², in 0 of 40 bare films that keep their phase. The largest gain was 0.00 J/m², or 0% of their mean surface energy. The records give the forms so found, but a film with no such start may have missed as much. One-shot gaps are wider than self-consistent ones by 10% in TiO2, 32% in CeO2, and within 5% of them in our other compounds that had both."], "members": [{"member": "HfO2", "note": "It keeps its phase only while its symmetry is held.", "r²SCAN+rVV10": 7.67, "one-shot HSE06": 8.39, "HSE06": 8.4}, {"member": "ZrO2", "note": "It keeps its phase only while its symmetry is held.", "r²SCAN+rVV10": 7.48, "one-shot HSE06": 8.22, "HSE06": 8.23}], "agreement": {"margin": 0.05, "all methods": {"on_each_member's_sign": {"agree": 2, "disagree": 0}, "on_each_pair's_order": {"agree": 1, "disagree": 0}}, "one-shot HSE06 against r²SCAN+rVV10": {"on_each_member's_sign": {"agree": 2, "disagree": 0}, "on_each_pair's_order": {"agree": 1, "disagree": 0}, "mean_difference": 0.73, "mean_absolute_difference_as_percent_of_the_mean_size": 9.6, "mean_absolute_difference_in_changes_between_members_as_percent_of_their_mean_size": 10.5}, "HSE06 against r²SCAN+rVV10": {"on_each_member's_sign": {"agree": 2, "disagree": 0}, "on_each_pair's_order": {"agree": 1, "disagree": 0}, "mean_difference": 0.74, "mean_absolute_difference_as_percent_of_the_mean_size": 9.8, "mean_absolute_difference_in_changes_between_members_as_percent_of_their_mean_size": 10.5}}}, {"quantity": "the mean surface stress, in N/m", "methods_and_checks": ["Single points, in VASP unless another code is named, on r²SCAN+rVV10 structures that the learned potential PET-MAD searched, at 0 K with static nuclei. One-shot HSE06 is HSE06's energy and levels on r²SCAN+rVV10's orbitals, without self-consistency. It hasn't been checked against measurements. A search with twice the effort, from another seed, found a lower form, by over 0.02 J/m², in 0 of 40 bare films that keep their phase. The largest gain was 0.00 J/m², or 0% of their mean surface energy. The records give the forms so found, but a film with no such start may have missed as much."], "members": [{"member": "HfO2", "note": "It keeps its phase only while its symmetry is held.", "r²SCAN+rVV10": 2.29}, {"member": "ZrO2", "note": "It keeps its phase only while its symmetry is held.", "r²SCAN+rVV10": 2.03}]}]}